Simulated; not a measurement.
{"formula": "Mg2Si", "space_group": "Fm-3m", "property": "electronic permittivity and Born charges", "method": {"name": "HSE06 perturbation theory, with the ions held, on the structure from r²SCAN", "program": "dft", "known_error": "In our tests of HSE06 on 19 crystals without moments, the electronic permittivity was typically 2% from the measured one, and at worst 35% too low."}, "notes": ["The indices and the reflectance, at normal incidence, hold well below the gap and above the vibrations, and the polarisability is by Clausius and Mossotti's relation.", "The structure's stability wasn't tested in HSE06."], "caution": "Some of these results are doubtful; see the notes after them.", "values": {"electronic_permittivity": 12.9, "refractive_index": 3.59, "principal_refractive_indices": [3.589, 3.589, 3.589], "birefringence": 0.0, "reflectance_below_the_gap": 0.318, "electronic_polarisability_Å3_per_formula_unit": 12.1, "electronic_permittivity_tensor": [[12.9, 0, 0], [0, 12.9, 0], [0, 0, 12.9]], "born_charges_e": [{"site": "Mg", "mean": 1.85}, {"site": "Si", "mean": -3.7}]}, "measured": ["The measured electronic permittivity is 13.3, at 300 K (quoted from Madelung, Semiconductors: Data Handbook, 2004).", "Measured: refractive index 4 (at 550 nm, approximate value)."], "structure": {"cell": {"a": 6.338}, "sites": [["Mg", "8c", 0.25, 0.25, 0.25], ["Si", "4a", 0, 0, 0]], "relaxed_in": "r²SCAN", "starting_structure": "a measured one from the Crystallography Open Database"}, "ground_state": {"method": "r²SCAN", "program": "dft", "energy_above_hull_meV_per_atom": 0, "magnetic_order": "none"}, "notes_on_the_results": {"notes": ["Where the gap without exact exchange is narrow or closed, as it is here, HSE06's electronic permittivity can be far off.", "The remaining notes are on the crystal's structure and ground state.", "In r²SCAN, a gap as narrow as this crystal's is often half the real one, or less."]}, "run_times": {"this_property": ["HSE06 single point (3 atoms, 4×4×4 k-mesh): 3 s on 16 vCPUs (Intel Xeon).", "HSE06 DFPT permittivity and Born charges with their ground state (3 atoms, 4×4×4 k-mesh, 8×8×8 k-mesh for the field's response in a reduced basis, 3×3×3 k-mesh for the exact exchange in that response): 30 s on 16 vCPUs (Intel Xeon).", "Together these used 8.8 vCPU-minutes."]}}